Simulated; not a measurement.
{"formula": "V5Fe6Ga", "space_group": "Immm", "property": "Bader charges", "method": {"name": "r²SCAN, with Bader's analysis of the density", "program": "our DFT code", "known_error": "In our tests on over 100 crystals, our DFT code's and VASP's mean charges of an element differed by 0.01 e in the median, and by about 0.3 e at most, in perchlorates, where our DFT code's match a calculation with all the electrons."}, "notes": ["Sites are numbered by element in the order of the structure's list, and are given only where an element's atoms differ by 0.05 e or more.", "A Bader charge is not an oxidation state: in a salt it's usually smaller, and in an alloy it also counts how the atoms share the space.", "Our own script averages the atoms' charges, and gives any maximum of the density on a bond between two like atoms of a non-metal or metalloid to those atoms.", "Electrons between the atoms, as in an electride, count as an atom's unless the density has a maximum there.", "The remaining notes are on the crystal's structure and ground state.", "r²SCAN puts the magnetic metals Cr, Fe and Co too low in energy beside many of their compounds, so one that has been made can seem unstable, most of all where that element is among its competing phases.", "r²SCAN can give a metal moments that are too large, or that the real one lacks, and can choose the wrong order."], "structure": {"cell": {"a": 4.147, "b": 5.886, "c": 12.429}, "sites": [["V", "2a", 0, 0, 0], ["V", "4i", 0, 0, 0.3382], ["V", "4j", 0.5, 0, 0.1683], ["Fe", "4h", 0, 0.2632, 0.5], ["Fe", "8l", 0, 0.2446, 0.1702], ["Ga", "2d", 0.5, 0, 0.5]], "relaxed_in": "r²SCAN", "starting_structure": "a calculated one from the Alexandria database"}, "values": {"mean_charges_e": {"V": 0.83, "Fe": -0.64, "Ga": -0.31}, "charges_of_unlike_sites_e": {"Fe1": -0.6, "Fe2": -0.66}, "mean_basin_volumes_Å3": {"V": 10.5, "Fe": 14.1, "Ga": 14.4}}, "ground_state": {"method": "r²SCAN", "program": "our DFT code", "energy_above_hull_meV_per_atom": 94, "magnetic_order": "ferrimagnetic"}, "run_times": {"this_property": ["Our DFT code, r²SCAN single point with Bader charges (12 atoms, 560 k-points, spin-polarised): 70 s on 16 vCPUs (AMD EPYC)."]}}